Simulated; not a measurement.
{"formula": "Sr3AlN3", "space_group": "P6_3/m", "property": "lattice thermal conductivity", "of": {"temperature_K": 300}, "method": {"name": "the phonons' Boltzmann equation with three-phonon, four-phonon and isotope scattering, and wave-like tunnelling between branches, on forces from r²SCAN", "program": "The DFT code, phono3py 4.13 and FourPhonon 1.3, with our own scripts for the force constants", "known_error": "In our test of r²SCAN near 300 K on 44 crystals that are bonded in three dimensions, it lay typically 13% above single crystals' measured values and 50% above polycrystals', and one in ten was off by a factor of 2."}, "notes": ["The crystal is taken as perfectly ordered, and any mixing of its elements on one kind of site, as in a solid solution, would usually lower the conductivity, and greatly if their masses differ widely.", "The conductivity is a mean over directions, for the perfect lattice as it is at 0 K, whether or not that survives to this temperature.", "The force constants were fitted to the forces in 86 randomly displaced supercells, with Born charges found by perturbation theory with r²SCAN.", "The strongest bonds set the cubic forces' share, which says little of a loosely held atom.", "The carriers' medians are weighted by the heat that each mode carries, and that of the free path needn't be the product of the other two. These medians follow whichever modes still carry the heat, so more scattering can raise them.", "Branches are counted from the lowest at each wavevector.", "The phonons' mesh has 539 wavevectors, and a listed mode's share of the heat is that of all its equivalent wavevectors together. The modes nearest Γ also stand for the longer waves that the mesh misses, so their shares, and those of the lowest frequencies, depend on the mesh.", "Tunnelling between branches is in the conductivity, and is left out of the shares of the heat and of the medians.", "Wavevectors q are in the reciprocal axes of the conventional cell."], "structure": {"cell": {"a": 7.603, "c": 5.37}, "sites": [["Sr", "6h", 0.359, 0.0733, 0.25], ["Al", "2c", "1/3", "2/3", 0.25], ["N", "6h", 0.1061, 0.6951, 0.25]], "relaxed_in": "r²SCAN", "starting_structure": "a calculated one from the Materials Project"}, "values": {"conductivity_W_per_m_K": 5.1, "conductivity_by_axis_W_per_m_K": {"a": 4.2, "b": 4.2, "c": 6.9}, "isotopically_pure_conductivity_W_per_m_K": 5.1, "conductivity_in_100_nm_grains_W_per_m_K": 3.1, "conductivity_by_axis_within_one_100_nm_grain_W_per_m_K": {"a": 2.5, "b": 2.5, "c": 4.2}, "frequency_below_which_heat_is_carried_in_100_nm_grains_cm-1": {"50%": 71, "90%": 168}, "percent_of_heat_by_the_lowest_three_branches_in_100_nm_grains": 67, "lattice_thermal_diffusivity_mm2_per_s": 2.8, "isochoric_heat_capacity_MJ_per_m3_K": 1.79, "heat_carriers": {"median_free_path_nm": 47, "median_speed_km_per_s": 2.9, "median_lifetime_ps": 15, "percent_of_heat_capacity_that_carries_half_the_heat": 0.76}, "frequency_below_which_heat_is_carried_cm-1": {"50%": 51, "90%": 121}, "percent_of_heat_by_frequency_cm-1": {"0 to 25": 21, "25 to 50": 28, "50 to 75": 23, "75 to 100": 13, "100 to 125": 6, "125 to 150": 3, "150 to 175": 1, "175 to 200": 0, "200 to 225": 0, "225 to 250": 1, "over 250": 4}, "percent_of_heat_by_branch": {"1": 18, "2": 41, "3": 20, "4": 4, "5": 2, "6": 1, "7 to 42": 13}, "modes_that_carry_the_most_heat": [{"branch": 2, "at": "q = (1/7, 0, 0)", "equivalent_wavevectors": 6, "frequency_cm-1": 22, "speed_km_per_s": 3.1, "lifetime_ps": 150, "percent_of_heat": 9.8}, {"branch": 3, "at": "q = (1/7, 0, 1/11)", "equivalent_wavevectors": 12, "frequency_cm-1": 48, "speed_km_per_s": 5.1, "lifetime_ps": 19, "percent_of_heat": 5.6}, {"branch": 2, "at": "q = (0, 0, 1/11)", "equivalent_wavevectors": 2, "frequency_cm-1": 17, "speed_km_per_s": 3.0, "lifetime_ps": 280, "percent_of_heat": 4.7}, {"branch": 1, "at": "q = (0, 0, 1/11)", "equivalent_wavevectors": 2, "frequency_cm-1": 17, "speed_km_per_s": 3.0, "lifetime_ps": 280, "percent_of_heat": 4.7}, {"branch": 2, "at": "q = (1/7, 0, 1/11)", "equivalent_wavevectors": 12, "frequency_cm-1": 28, "speed_km_per_s": 2.9, "lifetime_ps": 34, "percent_of_heat": 3.1}, {"branch": 2, "at": "q = (1/7, 1/7, 0)", "equivalent_wavevectors": 6, "frequency_cm-1": 38, "speed_km_per_s": 3.0, "lifetime_ps": 70, "percent_of_heat": 3.1}, {"branch": 3, "at": "q = (1/7, 0, 0)", "equivalent_wavevectors": 6, "frequency_cm-1": 36, "speed_km_per_s": 4.8, "lifetime_ps": 16, "percent_of_heat": 2.4}, {"branch": 1, "at": "q = (1/7, 0, 0)", "equivalent_wavevectors": 6, "frequency_cm-1": 22, "speed_km_per_s": 2.9, "lifetime_ps": 39, "percent_of_heat": 2.2}], "heat_capacity_weighted_anharmonic_linewidth_percent_of_frequency": 2.0, "cubic_forces_at_classical_thermal_displacements_percent_of_harmonic": 17, "four_phonon_percent_of_heat_carrying_phonons_scattering": 8, "tunnelling_percent_of_conductivity": 4}, "ground_state": {"method": "r²SCAN", "program": "dft", "energy_above_hull_meV_per_atom": 49, "magnetic_order": "none"}, "notes_on_the_results": {"notes": ["The conductivity would be 8% higher without four-phonon scattering, and 1% lower in the relaxation-time approximation.", "Our own correction for the longest sound waves, which phono3py's mesh samples poorly, gives 14% of the conductivity.", "The grains' walls are taken to scatter every phonon. The conductivity in grains includes 0.22 W/(m K) of tunnelling, which was calculated again with the walls' scattering added to the modes' widths. The values by axis within one grain include tunnelling.", "Tunnelling isn't calculated again for the mean values without four-phonon scattering and with one isotope of each element, but is held at 0.22 W/(m K).", "By the fitted force constants, the lowest optical mode at Γ is 100 cm⁻¹, moving the atoms mostly perpendicular to c, with 98% of its kinetic energy on Sr; and the lowest mode of the waves that double the cell, at M, is 55 cm⁻¹, moving the atoms mostly perpendicular to c, with 85% of its kinetic energy on Sr. A mode can be low because its atoms are heavy, so these shares needn't show which atom is held most loosely.", "A separate calculation of its harmonic spectrum, by frozen waves, found no imaginary mode at its own wavevectors.", "The remaining notes are on the crystal's structure and ground state.", "Another structure of this formula, one built by analogy with a form of Ca₃AlN₃, in space group P2_1/c, lies 35 meV per atom below the crystal.", "At its size, the gap in r²SCAN is typically 20 to 40% too narrow, by our tests, and can be under half the real one."]}, "run_times": {"this_property": ["Drawing of randomly displaced supercells: 1 s on 4 vCPUs (AMD EPYC).", "r²SCAN single point, 88 runs: from 6 s (56 atoms, 2×2×2 k-mesh) to 48 s (70 atoms, 12 k-points) on 16 vCPUs, summing to 29 min.", "r²SCAN single point, 2 runs (42 atoms, 2×2×2 k-mesh): 36 to 45 s each on 4 vCPUs (Intel Xeon).", "r²SCAN DFPT permittivity and Born charges with their ground state (14 atoms, 96 k-points, 324-point k-mesh for the density and further k-points of its own for the field's response): 44 s on 16 vCPUs (Intel Xeon).", "phono3py and FourPhonon, phonon Boltzmann transport with three-phonon scattering and randomly sampled four-phonon processes, after a fit of force constants to given forces (14 atoms, 539 three-phonon q-points): 2.4 min on 16 vCPUs (AMD EPYC).", "Together these used 8.6 vCPU-hours."]}}